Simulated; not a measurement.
{"formula": "Sc4CoIn3", "space_group": "P4/mmm", "property": "Bader charges", "method": {"name": "r²SCAN, with Bader's analysis of the density", "program": "our DFT code", "known_error": "In our tests on over 100 crystals, our DFT code's and VASP's mean charges of an element differed by 0.01 e in the median, and by about 0.3 e at most, in perchlorates, where our DFT code's match a calculation with all the electrons."}, "notes": ["Sites are numbered by element in the order of the structure's list, and are given only where an element's atoms differ by 0.05 e or more.", "A Bader charge is not an oxidation state: in a salt it's usually smaller, and in an alloy it also counts how the atoms share the space.", "Our own script averages the atoms' charges, and gives any maximum of the density on a bond between two like atoms of a non-metal or metalloid to those atoms.", "Electrons between the atoms, as in an electride, count as an atom's unless the density has a maximum there.", "The remaining notes are on the crystal's structure and ground state.", "r²SCAN puts the magnetic metals Cr, Fe and Co too low in energy beside many of their compounds, so one that has been made can seem unstable, most of all where that element is among its competing phases.", "r²SCAN can give a metal moments that are too large, or that the real one lacks, and can choose the wrong order."], "values": {"mean_charges_e": {"Sc": 1.34, "Co": -1.64, "In": -1.24}, "charges_of_unlike_sites_e": {"Sc1": 1.41, "Sc2": 1.27}, "mean_basin_volumes_Å3": {"Sc": 12.9, "Co": 22.7, "In": 30.5}}, "structure": {"cell": {"a": 3.265, "c": 15.555}, "sites": [["Sc", "2g", 0, 0, 0.0964], ["Sc", "2g", 0, 0, 0.3647], ["Co", "1c", 0.5, 0.5, 0], ["In", "1d", 0.5, 0.5, 0.5], ["In", "2h", 0.5, 0.5, 0.231]], "relaxed_in": "r²SCAN", "starting_structure": "a calculated one from the Alexandria database"}, "ground_state": {"method": "r²SCAN", "program": "our DFT code", "energy_above_hull_meV_per_atom": 1, "magnetic_order": "ferrimagnetic"}, "run_times": {"this_property": ["Our DFT code, r²SCAN single point with Bader charges (8 atoms, 512 k-points, spin-polarised): 62 s on 4 vCPUs (AMD EPYC)."]}}